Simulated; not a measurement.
{"formula": "CrSn2O5", "space_group": "P-1", "property": "magnetic ground state among collinear orders", "method": {"name": "r²SCAN+U (U = 1 eV on Cr)", "program": "dft", "known_error": "On oxides and halides with a U in our tests, it told rightly whether a magnet has a net moment or is an antiferromagnet in 158 of 184, missed measured ordered moments by 0.3 μB on average, and gave an order to 10 of 11 that really have none. Its competing phases and elements may have used any of our builds. Put on one zero, their energies agreed within 0.13 meV per atom in nine of ten, but about one magnetic run in fifty ended in another state."}, "notes": ["The moments are spins alone, and a site's is that within a sphere whose radius is about 0.4 of its atom's shortest bond.", "A label such as Cr2 counts that element's sites, in the structure's order.", "The values with spin–orbit coupling rest on a further run, with no atom moved and the spins started along c. All the others leave it out.", "With a U, an order of the d orbitals can distort a crystal far more than it really does."], "caution": "Some of these results are doubtful; see the notes after them.", "values": {"magnetic_order": "antiferromagnetic", "kind_of_order_is_decided_in_this_method": true, "net_moment_μB_per_formula_unit": 0.0, "site_moments_μB": {"Cr2": [3.12, -3.12], "Cr1": [2.97, -2.97], "O2": [0.03, -0.03]}, "with_spin_orbit": {"sizes_of_spin_moments_μB": {"Cr": {"from": 2.97, "to": 3.12}}}, "without_it_on_the_same_k_points": {"sizes_of_spin_moments_μB": {"Cr": {"from": 2.97, "to": 3.12}}}, "list_of_orders_from_another_structure_or_filling": [{"order": "the ground state's order (spins opposed in all of the Cr–Cr pairs at 3.70 Å, all at 5.43 Å, half at 5.86 Å and half at 5.93 Å)", "energy_meV_per_magnetic_atom": -3.1}, {"order": "spins opposed in half of the Cr–Cr pairs at 3.70 Å, none at 5.43 Å, half at 5.86 Å and none at 5.93 Å", "energy_meV_per_magnetic_atom": -1.9}, {"order": "spins opposed in all of the Cr–Cr pairs at 3.70 Å, none at 5.43 Å, all at 5.86 Å and none at 5.93 Å", "energy_meV_per_magnetic_atom": -1.1}, {"order": "spins opposed in none of the Cr–Cr pairs at 3.70 Å, none at 5.43 Å, all at 5.86 Å and all at 5.93 Å", "energy_meV_per_magnetic_atom": -0.4}, {"order": "parallel spins", "energy_meV_per_magnetic_atom": 0}]}, "structure": {"cell": {"a": 5.45, "b": 5.788, "c": 7.447, "alpha": 107.42, "beta": 94.76, "gamma": 114.88}, "sites": [["Cr", "1a", 0, 0, 0], ["Cr", "1b", 0, 0, 0.5], ["Sn", "2i", 0.3609, 0.7314, 0.2777], ["Sn", "2i", 0.3641, 0.7373, 0.783], ["O", "2i", 0.0196, 0.3668, 0.1611], ["O", "2i", 0.2334, 0.0085, 0.2327], ["O", "2i", 0.2657, 0.8409, 0.5479], ["O", "2i", 0.3426, 0.3728, 0.6472], ["O", "2i", 0.4322, 0.1725, 0.9373]], "relaxed_in": "r²SCAN+U (U = 1 eV on Cr)", "starting_structure": "a calculated one from the Open Quantum Materials Database"}, "ground_state": {"method": "r²SCAN+U", "program": "dft", "energy_above_hull_meV_per_atom": 206}, "notes_on_the_results": {"notes": ["By their coarse meshes of k-points, the list's energies can be several meV off.", "The runs in the list of orders had another structure, spin state or filling of the orbitals than the ground state, so their energies don't measure the coupling of its spins.", "The crystal's relaxation began in space group C2/c with 16 atoms in the primitive cell, and didn't keep that symmetry.", "Spins are opposed in all of the Cr1–Cr2 pairs at 3.72 Å. The spins form alternating (1 −1 2) layers, 3.0 Å apart.", "This is the lowest state found from ten collinear starts. The list's distances and energies, per Cr, are from rougher runs with fewer k-points, on the structure to which parallel spins first relaxed. With the two compared states relaxed and with the full k-points, this state lies 6.8 meV per Cr below parallel spins. The list leaves out further states, from +0.3 up.", "Parallel spins gain 61 meV per Cr by a distortion that changes the crystal's symmetry, to which an opposed order led, and the comparison allows for that.", "The electrons with a U may settle in several states, and this is the lowest that a search found in this cell. The orbitals with a U have less symmetry than the starting structure, and the atoms were free to follow.", "The ground state's Fermi level lies about 1.0 eV above a gap of about 0.4 eV, with 4 electrons between them for every 32 atoms.", "The crystal comes out as a metal with its U, which suits insulators: a U favours moments, and an order of charges or orbitals that would open a gap can be missed."]}}